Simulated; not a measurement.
{"formula": "Zr6MnRu5", "space_group": "Immm", "property": "magnetic ground state among collinear orders", "method": {"name": "r²SCAN", "program": "dft", "known_error": "On metals of V to Ni other than oxides and halides in our tests, it told rightly whether a magnet has a net moment or is an antiferromagnet in 82 of 96, made strong magnets' net moments 14% too large on average, and gave moments to 13 of 22 that have no magnetic order. Its competing phases and elements may have used any of our builds. Put on one zero, their energies agreed within 0.13 meV per atom in nine of ten, but about one magnetic run in fifty ended in another state."}, "values": {"magnetic_order": "none", "kind_of_order_is_decided_in_this_method": true, "net_moment_μB_per_formula_unit": 0.0}, "structure": {"cell": {"a": 4.592, "b": 6.496, "c": 13.771}, "sites": [["Zr", "4g", 0, 0.2461, 0], ["Zr", "8l", 0, 0.252, 0.3352], ["Mn", "2b", 0, 0.5, 0.5], ["Ru", "2c", 0.5, 0.5, 0], ["Ru", "4i", 0, 0, 0.1667], ["Ru", "4j", 0.5, 0, 0.3331]], "relaxed_in": "r²SCAN", "starting_structure": "a calculated one from the Alexandria database"}, "ground_state": {"method": "r²SCAN", "program": "dft", "energy_above_hull_meV_per_atom": 31}, "notes_on_the_results": {"notes": ["No lower state came from starting with parallel or opposed spins."]}}